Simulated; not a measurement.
{"formula": "Si3As4", "space_group": "P-43m", "property": "orbital make-up of the electronic states", "method": {"name": "r²SCAN, with Löwdin's projections of the states", "program": "our DFT code", "known_error": "In our tests on 61 crystals, our DFT code and VASP agreed within 0.05 eV on a centre and 1 point on a share nine times in ten, but another choice of orbitals often changes a share by 10 to 60% of itself, and typically moves a centre by 0.1 eV, or by 0.3 for an early metal's d and 0.7 for a metal's p."}, "notes": ["Our DFT code projects the states on free atoms' orbitals, made orthogonal by Löwdin's method, and our own script averages over energy, so counts and shares are approximate.", "A shell's centre is the mean energy of the middle 80% of its filled states, over all its element's atoms, and its marks are the means around their 10% and 90% points. Its count includes its share of the bonds, so a formally empty shell has one too.", "Energies are from the valence-band top, and states are counted down to −17 eV. A shell may have gaps between its marks, so its centre is a mean and needn't be a level. Weight in a distant band can pull a mark far out, and the centre too.", "The shares of the highest filled and the lowest empty state are means over any states that are degenerate with them. Those within 0.3 eV can differ, since a flatter band nearby can outweigh that state."], "caution": "Some of these results are doubtful; see the notes after them.", "values": {"filled_shells": {"Si 3p": {"electrons_per_atom": 2.5, "centre_eV": null, "lower_mark_eV": null, "upper_mark_eV": -1.5}, "As 4s": {"electrons_per_atom": 1.6, "centre_eV": -10.61, "lower_mark_eV": -13.0, "upper_mark_eV": -3.3}, "As 4p": {"electrons_per_atom": 3.5, "centre_eV": -3.29, "lower_mark_eV": -7.5, "upper_mark_eV": -0.6}}, "shares_within_0.3_eV_of_the_valence_band_top_percent": {"As 4p": 69, "Si 3p": 16, "As 4s": 11, "the rest": 4}, "shares_within_0.3_eV_of_the_conduction_band_bottom_percent": {"As 4p": 43, "Si 3p": 15, "As 4s": 3, "the rest": 39}, "shares_of_the_highest_filled_state_percent": {"As 4p": 70, "Si 3p": 16, "As 4s": 10, "the rest": 4}, "shares_of_the_lowest_empty_state_percent": {"As 4p": 51, "the rest": 49}}, "structure": {"cell": {"a": 5.328}, "sites": [["Si", "3c", 0, 0.5, 0.5], ["As", "4e", 0.224, 0.224, 0.224]], "relaxed_in": "r²SCAN", "starting_structure": "a calculated one from the Materials Project"}, "ground_state": {"method": "r²SCAN", "program": "our DFT code", "energy_above_hull_meV_per_atom": 68, "magnetic_order": "none"}, "notes_on_the_results": {"notes": ["Part of Si 3p lies far down, among the s bands, which pull its lower mark down to −11.6 eV, and can pull its centre too, which comes out at −4.67 eV, so neither is given as a value.", "The rest of the states lies in shells that aren't named, such as most elements' outer s, or in no orbital, as between the atoms. At the lowest empty state it is so large that the named shells are a poor description.", "The remaining notes are on the crystal's structure and ground state.", "At its size, the gap in r²SCAN is typically 20 to 40% too narrow, by our tests, and can be under half the real one."]}, "run_times": {"this_property": ["Our DFT code, r²SCAN single point with density of states (7 atoms, 6×6×6 k-mesh, 11×11×11 k-mesh for the density of states): 18 s on 4 vCPUs (AMD EPYC)."]}}